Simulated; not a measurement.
{"formula": "Mg3Bi2", "space_group": "P-3m1", "property": "Seebeck coefficient against doping and temperature", "of": {"carriers": "holes"}, "method": {"name": "Boltzmann equation at a constant relaxation time, on r²SCAN's bands with spin–orbit coupling and without rVV10", "program": "The DFT code and BoltzTraP2 26.3.1", "known_error": "In our tests on six undoped semimetals at 300 K, it had the wrong sign in four, and missed the measured coefficients by 9 to 177 μV/K. In later tests with the DFT code on ScAs and WSi₂, whose bands overlap by over 1 eV, it had the right signs, and missed their small coefficients by up to 7 μV/K. Our only test on a doped crystal whose bands overlap by over 0.1 eV in r²SCAN was Cu₃SbSe₄, which is really a semiconductor, and there it missed measured coefficients by up to 340 μV/K."}, "notes": ["BoltzTraP2 interpolated the bands from 456 k-points that symmetry leaves distinct, and misses further points near the edges by about 2 meV.", "Each mass is that of one parabolic band with as many holes and the same conductivity or Seebeck coefficient. Those are of the holes alone, and count the undoped crystal's own among them.", "The values without an axis are for grains of all orientations side by side.", "While one sign of carrier conducts, the coefficient depends on how the relaxation time changes with energy, and not on its length. The second set of values has scattering in proportion to the density of states, which in doped crystals missed measurements by more, nearly always falling short, and sometimes had the wrong sign. Among undoped semimetals it had the measured sign in CoSi, NbP, NbAs, TaAs and ScAs, but on r²SCAN's bands not in Fe₂VAl.", "Doping only moves the Fermi level in the static crystal's bands, which is crude at 10²¹ per cm³. Phonon drag and polarons are left out, and whether the crystal can be so doped or so heated isn't calculated.", "The remaining notes are on the crystal's structure and ground state.", "Without spin–orbit coupling, the gap in r²SCAN+rVV10 of a compound of Pb, Bi or Po can be far wider than the real one, as it is in PbTe and Bi₂Te₃.", "With spin–orbit coupling a gap in r²SCAN+rVV10 is usually too narrow, so it needn't be nearer the real one than the gap without."], "caution": "Some of these results are doubtful; see the notes after them.", "values": {"net_doping_per_cm3": [1e+18, 1e+19, 1e+20, 1e+21], "seebeck_coefficient_microvolt_per_K": {"300 K": [-49, -47, -17, 24], "600 K": [-76, -74, -37, 47], "900 K": [-90, -88, -56, 66]}, "seebeck_coefficient_with_scattering_by_density_of_states_microvolt_per_K": {"300 K": [-45, -43, -12, 12], "600 K": [-55, -54, -33, 23], "900 K": [-52, -51, -38, 31]}, "seebeck_coefficient_by_axis_microvolt_per_K": {"a": {"300 K": [-71, -70, -32, 27], "600 K": [-102, -100, -58, 53], "900 K": [-117, -114, -80, 74]}, "c": {"300 K": [-26, -25, -6, 18], "600 K": [-44, -42, -15, 37], "900 K": [-53, -51, -27, 53]}}, "conductivity_over_relaxation_time_1e18_per_ohm_m_s": {"300 K": [14, 13, 11, 41], "600 K": [17, 17, 14, 41], "900 K": [22, 22, 19, 41]}, "conductivity_over_relaxation_time_by_axis_1e18_per_ohm_m_s": {"a": {"300 K": [10, 9.9, 7.0, 37], "600 K": [14, 14, 11, 37], "900 K": [20, 19, 16, 37]}, "c": {"300 K": [20, 20, 18, 49], "600 K": [23, 23, 21, 49], "900 K": [28, 28, 26, 48]}}, "undoped_seebeck_coefficient_microvolt_per_K": {"300 K": -49, "600 K": -76, "900 K": -91}, "undoped_seebeck_coefficient_with_scattering_by_density_of_states_microvolt_per_K": {"300 K": -45, "600 K": -55, "900 K": -52}, "undoped_seebeck_coefficient_by_axis_microvolt_per_K": {"a": {"300 K": -71, "600 K": -102, "900 K": -117}, "c": {"300 K": -26, "600 K": -44, "900 K": -54}}, "undoped_conductivity_over_relaxation_time_1e18_per_ohm_m_s": {"300 K": 14, "600 K": 17, "900 K": 22}, "undoped_conductivity_over_relaxation_time_by_axis_1e18_per_ohm_m_s": {"a": {"300 K": 10, "600 K": 14, "900 K": 20}, "c": {"300 K": 20, "600 K": 23, "900 K": 28}}, "undoped_carriers_of_each_sign_per_cm3": {"300 K": 6e+19, "600 K": 8.6e+19, "900 K": 1.3e+20}, "fermi_level_below_the_valence_band_top_eV": {"300 K": [0.13, 0.14, 0.18, 0.54], "600 K": [0.13, 0.14, 0.18, 0.53], "900 K": [0.14, 0.14, 0.18, 0.52]}, "conductivity_mass_in_electron_masses": {"300 K": [0.37, 0.38, 0.46, 0.68], "600 K": [0.46, 0.46, 0.51, 0.69], "900 K": [0.53, 0.53, 0.56, 0.69]}, "seebeck_mass_in_electron_masses": {"300 K": [0.43, 0.43, 0.45, 0.79], "600 K": [0.49, 0.49, 0.53, 0.79], "900 K": [0.56, 0.57, 0.59, 0.78]}, "highest_power_factor_over_relaxation_time_1e10_W_per_m_K2_s": {"300 K": 2.5, "600 K": 9.0, "900 K": 18}, "doping_at_that_power_factor_per_cm3": {"300 K": 5e+20, "600 K": 8e+20, "900 K": 1e+21}, "seebeck_coefficient_at_that_power_factor_microvolt_per_K": {"300 K": 34, "600 K": 51, "900 K": 66}, "overlap_of_these_bands_eV": 0.21}, "structure": {"cell": {"a": 4.647, "c": 7.373}, "sites": [["Mg", "1a", 0, 0, 0], ["Mg", "2d", "1/3", "2/3", 0.3711], ["Bi", "2d", "1/3", "2/3", 0.7773]], "relaxed_in": "r²SCAN+rVV10", "starting_structure": "a calculated one from the Materials Project"}, "ground_state": {"method": "r²SCAN+rVV10", "program": "dft", "energy_above_hull_meV_per_atom": 0, "magnetic_order": "none"}, "notes_on_the_results": {"notes": ["The undoped crystal's own electrons and holes change the coefficient by 10 μV/K or more up to 10²⁰ per cm³ at 300 K, up to 10²⁰ at 600 K and up to 10²⁰ at 900 K, and the second set's often at heavier doping and lower temperature too. Those values, of which some even have their sign reversed, hang on the overlap, and on giving electrons and holes the same relaxation time. r²SCAN can close a real gap. HSE06 gives these bands no gap.", "The bands have an overlap of 0.21 eV, against a gap of 0.28 eV without spin–orbit coupling. A narrow gap or an overlap can change much with the method, and these results with it.", "Within 0.3 eV of their top, the valence bands have maxima at Γ (one valley) and at Γ (one valley, 0.24 eV lower).", "The undoped values hang on the overlap, and the coefficient above all on the assumption that electrons and holes have the same relaxation time.", "The highest power factor is sought among the dopings of 10¹⁷ to 10²¹ per cm³ that give the coefficient the carriers' own sign, and leave the Fermi level within 0.5 eV of the overlap. At 900 K it is still rising at one of those limits. At 300, 600 and 900 K its coefficient is under 100 μV/K in size, so the carriers' own conduction of heat would leave a poor thermoelectric.", "The remaining notes are on the crystal's structure and ground state.", "Spin–orbit coupling takes the ground state's density of states at the Fermi level from 0.00 to 0.03 per eV per atom."]}, "run_times": {"this_property": ["r²SCAN single point, 2 runs (5 atoms): 4 s (75 k-points) and 11 s (320 k-points) on 4 vCPUs (Intel Xeon).", "r²SCAN single point with band energies, 4 runs (5 atoms, 240 k-points): from 4 s (bands at 4 k-points) to 10 s (bands at 118 k-points) on 4 vCPUs, summing to 24 s.", "r²SCAN+SOC single point with band energies, 4 runs (5 atoms, 196 k-points): from 6 s (bands at 40 k-points) to 22 s (bands at 254 k-points) on 16 vCPUs (AMD EPYC), summing to 48 s.", "BoltzTraP2, band interpolation and Boltzmann transport (5 atoms, 5 bands, 456 irreducible k-points): 25 s on 4 vCPUs (AMD EPYC).", "BoltzTraP2, band interpolation and search for valleys (5 atoms, 5 bands, 456 irreducible k-points): 22 s on 4 vCPUs (AMD EPYC).", "Together these used 19 vCPU-minutes."]}}